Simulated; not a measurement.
{"formula": "Zr2Ir2Al", "space_group": "Immm", "property": "plasma frequency and Fermi velocity", "method": {"name": "r²SCAN", "program": "The DFT code and BoltzTraP2 26.3.1", "known_error": "In our tests on 28 metals, its plasma frequencies missed the measured ones by 13% in the median and were mostly too high, most of all in the magnets Fe and FeSn, at 1.7 and 2.6 times the measured."}, "notes": ["BoltzTraP2 interpolated the bands from 2547 irreducible k-points. The sums over the Fermi surface are at 300 K, without spin–orbit coupling. The plasma frequency is Drude's, unscreened. All electrons are taken to have one mean free path λ, which isn't calculated. Correlations that make electrons heavier are left out."], "structure": {"cell": {"a": 4.122, "b": 5.58, "c": 7.852}, "sites": [["Zr", "4i", 0, 0, 0.3008], ["Ir", "4g", 0, 0.2609, 0], ["Al", "2b", 0, 0.5, 0.5]], "relaxed_in": "r²SCAN", "starting_structure": "a calculated one from the Alexandria database"}, "values": {"plasma_frequency_eV": 4.37, "rms_fermi_velocity_1e5_m_per_s": 4.38, "resistivity_times_mean_free_path_1e-16_ohm_m2": 12.5, "lowest_plasma_frequency_eV": 3.29, "highest_plasma_frequency_eV": 5.27, "resistivity_times_mean_free_path_along_best_axis_1e-16_ohm_m2": 9.12, "resistivity_times_mean_free_path_along_worst_axis_1e-16_ohm_m2": 19.1}, "ground_state": {"method": "r²SCAN", "program": "dft", "energy_above_hull_meV_per_atom": 53, "magnetic_order": "none"}, "notes_on_the_results": {"notes": ["The plasma frequency is 5.27 eV along a, 4.32 along c and 3.29 along b, with a root mean square of 4.37. On their own k-mesh, these sums have 0.69 states per eV and atom at the Fermi level.", "The resistivity times λ is 9.12 × 10⁻¹⁶ Ω m² along a, 12.7 along c and 19.1 along b, with a harmonic mean of 12.5."]}, "run_times": {"this_property": ["r²SCAN single point with band energies, 5 runs (5 atoms, 576 k-points): from 13 s (bands at 152 k-points) to 18 s (bands at 320 k-points) on 4 vCPUs (AMD EPYC), summing to 81 s.", "r²SCAN single point with band energies, 3 runs (5 atoms, 576 k-points): from 9 s (bands at 1,024 k-points) to 11 s (bands at 1,273 k-points) on 16 vCPUs (AMD EPYC), summing to 31 s.", "BoltzTraP2, band interpolation and Boltzmann transport, 4 runs (5 atoms, 4 bands): from 5 s (152 irreducible k-points) to 45 s (2,547 irreducible k-points) on 4 vCPUs (AMD EPYC), summing to 66 s.", "Together these used 18 vCPU-minutes."]}}